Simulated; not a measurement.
{"step": "Si2H6* → SiH3SiH2* + H*", "covered_by": "Cl*, 14 in the cell, or 10.3 a nm²", "face": "C54-TiSi₂(111)", "about": "Part of a network of reactions for the thermal atomic layer deposition of TiSi2 on itself. The slab was cut from the crystal at rev-vdW-DF2's lattice (a = 4.805, b = 8.267, c = 8.541 Å), and is 6.9 Å thick, with its lowest 42% of atoms held and Si outermost. In rev-vdW-DF2 it had the lowest surface energy of 26 endings of 9 low-index faces that aren't polar, each in its smallest cell, at chemical potentials midway between those of the film's equilibria with its two neighbouring solids. In rev-vdW-DF2's tests of this slab with Cl, CO and an adatom, a finer k-mesh than the energies' moved an energy of adsorption by up to 0.01 eV (1.1%), a wider cell (where the site was the same) by 0.006 eV (0.5%), and more held layers by 0.04 eV (3.5%), where the percentages are of those energies' mean size. The film is taken to be this form of the crystal, though it may grow in another, or be amorphous.", "method": "Plane-wave PAW DFT in our DFT code. rev-vdW-DF2 made the structures and vibrations, from starts that learned potentials proposed, and r²SCAN+rVV10, optB88-vdW and RPBE are single points on those structures. optB88-vdW is close kin to rev-vdW-DF2, so their agreement shows little. RPBE has no dispersion, so it binds large fragments too weakly, to the slab and to each other. A star marks what is adsorbed. Energies are electronic, with no zero-point energy unless they say so. PET-MAD ran with D3 dispersion. The slab is Ti24Si48, with its lowest 30 atoms held, in a cell of 1.36 nm² by 25 Å, with a dipole correction. Its k-mesh is 2×2 shifted for structures and 3×3 for energies, which are extrapolated from a Gaussian smearing of 0.2 eV. Each energy had a search for lower electronic states. rev-vdW-DF2's also tested for a magnet, and the other methods have spin only where it found one. In a bond or a structure the slab's atoms are marked (s) and the layer's (l), and z is from the slab's highest atom under the layer alone. Atoms count as bonded within 1.22 times the sum of their covalent radii plus 0.1 Å, and hollows of different stacking aren't told apart. Wavenumbers are with the slab held still, so by the reduced mass the stretch of a bond to one of its atoms is too low, by up to about half where that atom is much the lighter. The layer is held still too, so the stretch of a heavy atom's bond to one of its light atoms can be several times too low. The layer's copies are spectators, and whatever the equation names is added to them. Every structure has that same count, which stay whole on the slab but are arranged anew, and its energy is taken against the layer alone, as its own search arranged it, which needn't be the lowest way. What is added can squeeze the spectators into the rest of a small cell, which can cost more than on a wide face at this coverage. Only a metal atom that is added, bare or in a complex, may bond to spectators, and not if one of its ligands is their like. Any other bond to one counts as another species, and so as another step. Whether such a layer would form, or last at a process's temperature, isn't tested here. Each reactant and product is at its lowest found, in a cell of its own with the whole layer. But Si2H6* was sought by landing the free molecule, so a lower form may lie behind a barrier. A path may pass through such a form, and the values still count from the given one.", "the_layer_alone_in_rev-vdW-DF2": {"copies_by_their_bonds": {"Cl to 1 Si and 1 Ti": 6, "Cl to 1 Si": 6, "Cl to 1 Si and 2 Ti": 2}, "it_rebuilds_the_face": "It moves atoms of the slab by up to about 1.6 Å."}, "search": "The learned potential PET-MAD began 18 scans and 40 guesses with the bonds half made, tried tops in 112 further arrangements of the spectators, and refined the lowest. DFT tried 3 of its lowest paths, and a lower one may exist. Moves between sites, of the spectators too, are taken to be faster than the step.", "known_errors": ["Against 15 barriers of small molecules on Ru, Rh, Ir and NiAl, derived from measurements (three are those of functionals that match molecular beams, one of them RPBE), the mean absolute error was 0.41 eV (46% of the mean size) in rev-vdW-DF2, 0.50 (55%) in r²SCAN+rVV10, 0.35 (39%) in optB88-vdW and 0.16 (18%) in RPBE. On average rev-vdW-DF2 put the 7 from the gas 0.56 eV (77%) too low, the 5 splittings on the surface 0.29 eV (31%) too low and the 3 recombinations 0.28 eV (22%) too high. In rev-vdW-DF2, 29 differences between them of over 0.2 eV (0.87 on average) were 58% off, and 86% had the right sign. So rev-vdW-DF2 missed our pass mark (0.2 eV and 25%, with differences under 50% off and 85% right in sign). RPBE met it. Trends between faces are barely tested. No measured case had a halogen, a precursor or a large ligand, or was on Mo or a silicide.", "That check is of clean faces. Among spectators only two values were checked, water's binding among O on Ru and CO's barrier to burning among O on Rh (with 0.44 of a layer, against the measured 0.5), and the mean absolute error was 0.18 eV (20% of the mean size) in rev-vdW-DF2, 0.33 (37%) in r²SCAN+rVV10, 0.18 (21%) in optB88-vdW and 0.27 (30%) in RPBE. These are too few for a pass.", "A lower arrangement may exist. A fragment that is no step's reactant has seldom had such a start.", "Of 161 random states and tops on covered faces, a search twice as long from another seed found one lower by over 0.1 eV for 29 (18%), by 1.12 eV at most, and only a higher one for 25. It found one for 1 of the 2 that had none.", "In 14 random cases with no spin in the narrower cells, VASP's r²SCAN+rVV10 gave the saddles' heights over their two ends within 0.008 eV of this program's on average (1.0% of their mean size), and 0.04 eV at worst."], "outcome": "The top is a saddle that was converged on DFT's forces, with a negative curvature along its mode. DFT relaxations from its two sides gave the structures before and after it. Those could stop at 0.05 eV/Å, so either may be a shelf and no true minimum.", "top_above_the_reactants_eV": {"covered": {"r²SCAN+rVV10": 1.64, "optB88-vdW": 1.65, "RPBE": 2.39}, "clean": {"rev-vdW-DF2": 0.05, "r²SCAN+rVV10": 0.05, "optB88-vdW": 0.04, "RPBE": 0.0}}, "top_above_the_free_molecule_eV": {"covered": {"r²SCAN+rVV10": 1.35, "optB88-vdW": 1.24, "RPBE": 2.57, "signs": "agree"}, "clean": {"rev-vdW-DF2": -0.53, "r²SCAN+rVV10": -0.56, "optB88-vdW": -0.48, "RPBE": 0.22}}, "top_above_the_products_eV": {"covered": {"r²SCAN+rVV10": 2.04, "optB88-vdW": 1.93, "RPBE": 1.91}, "clean": {"rev-vdW-DF2": 0.38, "r²SCAN+rVV10": 0.41, "optB88-vdW": 0.38, "RPBE": 0.34}}, "reaction_energy_eV": {"covered": {"r²SCAN+rVV10": -0.4, "optB88-vdW": -0.28, "RPBE": 0.48, "signs": "differ, but only by RPBE's"}, "clean": {"rev-vdW-DF2": -0.33, "r²SCAN+rVV10": -0.36, "optB88-vdW": -0.34, "RPBE": -0.34}}, "rise_of_the_top_from_the_clean_face_eV": {"r²SCAN+rVV10": 1.91, "optB88-vdW": 1.72, "RPBE": 2.35, "signs": "agree"}, "rates": {"about": "By transition-state theory, at kT/h over the highest in free energy of the top and the two sides, with no tunnelling, diffusion or count of equivalent paths. Where two fragments meet, a constant is per site, and is to be multiplied by both coverages. The adsorbate's atoms vibrate harmonically on a rigid slab, with imaginary modes and those under 50 cm⁻¹ raised to that, which understates the entropy of what is loosely bound. They leave out the layer's own vibrations and the entropy of its arrangements.", "°C": [200, 300, 400], "forward": {"rev-vdW-DF2_zero_point_change_to_the_top_eV": -0.06, "rev-vdW-DF2_prefactor_over_the_top_at_300_°C_per_s": "2.8e+11", "log10_rate_constant_per_s": {"rev-vdW-DF2": [-3.9, 0.7], "r²SCAN+rVV10": [-5.4, -2.5, -0.4], "optB88-vdW": [-5.4, -2.5, -0.4], "RPBE": [-13.4, -9.0, -6.0], "range_without_RPBE": [1.3, 1.1]}}, "backward": {"rev-vdW-DF2_zero_point_change_to_the_top_eV": -0.06, "rev-vdW-DF2_prefactor_over_the_top_at_300_°C_per_s": "1.0e+13", "log10_rate_constant_per_s": {"rev-vdW-DF2": [-6.1, -2.7, -0.3], "r²SCAN+rVV10": [-8.2, -4.4, -1.8], "optB88-vdW": [-7.0, -3.4, -1.0], "RPBE": [-6.8, -3.3, -0.8], "range_without_RPBE": [2.1, 1.7]}}, "from_the_gas": {"about": "Of an ideal gas that is trapped at every collision, and then either leaves or takes this step, on 15 sites a nm². It assumes a free way to where the path begins, which may be a ready hole in the layer, so the real chance may be orders of magnitude lower.", "collisions_per_site_and_s_at_10_Pa": [10000.0, 9300.0, 8600.0], "log10_chance_per_collision_if_the_way_in_is_free": {"rev-vdW-DF2": [-16.4, -14.1, -12.4], "r²SCAN+rVV10": [-18.0, -15.4, -13.5], "optB88-vdW": [-16.8, -14.4, -12.6], "RPBE": [-31.0, -26.1, -22.6], "range": [14.6, 12.0, 10.2], "range_without_RPBE": [1.6, 1.3, 1.1]}}}, "in_rev-vdW-DF2": {"apart": {"Si2H6*": "it lies clear of the slab", "H*": "H to 2 Si", "SiH3SiH2*": "Si to 1 Si"}, "along_the_path": {"before": {"eV_against_the_top_on_the_structures_mesh": -0.98, "bonded": "it lies clear of the slab"}, "top": {"eV_against_the_top_on_the_structures_mesh": 0.0, "parting_Si1–H3_Å": 1.75, "bonded": "Si to 1 Si; H to 1 Ti"}, "after": {"eV_against_the_top_on_the_structures_mesh": -0.95, "parting_Si1–H3_Å": 2.94, "bonded": "Si to 1 Si; H to 1 Si and 1 Ti"}}, "at_the_top": {"bonds_to_the_slab_Å": {"Si1–Si(s)": [2.7], "H3–Ti(s)": [1.91]}, "own_bonds_Å": {"Si1–H2": 1.49, "Si1–H3": 1.75, "Si1–Si5": 2.37, "Si5–H6": 1.49, "Si5–H7": 1.49, "Si5–H8": 1.49}, "bader_charge_e": -0.08, "bader_charges_e": {"Si1": 1.47, "H2": -0.59, "H3": -0.51, "H4": -0.62, "Si5": 2.08, "H6": -0.64, "H7": -0.63, "H8": -0.63}, "work_function_eV": {"the_layer_alone": 5.46, "with_it": 5.03}, "wavenumbers_cm-1": "418i 53 86 108 129 139 195 387 447 479 512 603 682 766 831 908 913 926 1311 2129 2140 2148 2167 2192", "to_the_nearest_spectators_Å": ["H4–Cl(l) 2.62", "Si1–Cl(l) 3.28", "Si1–Cl(l) 3.52"]}}, "notes": ["Si2H6* is bound differently on the clean face (Si to 1 Si and 1 Ti; H to 1 Si and 1 Ti), so the two faces' values are of unlike states.", "The two faces' tops are bound in unlike ways, so their difference includes a change of path.", "In RPBE the reactant lies above the free molecule at this structure, so barriers and rates from that state mean little there."], "doubts": ["Some of these results are doubtful; see the notes after them."], "notes_on_the_results": {"doubts": ["Si2H6*, with the layer, moves an atom of the slab by about 2.01 Å, so it doesn't simply lie on the face as that was cut.", "In rev-vdW-DF2 1 of 5 starts of Si2H6* didn't stay as they were. The lowest of those moved an atom of the surface by 2.4 Å, 0.74 eV below the given state, which may be short-lived.", "On PET-MAD 6 of 56 starts of Si2H6* broke up, so it may split where it reaches the slab, as most of those starts put it in a ready hole in the layer. Its state is only the lowest that stayed whole.", "In rev-vdW-DF2 2 of 5 starts of Si2H6* on the clean face didn't stay as they were. The lowest of those became SiH3SiH2* + H*, 0.02 eV below the given state, which may be short-lived.", "H*, with the layer, moves an atom of the slab by about 2.08 Å, so it doesn't simply lie on the face as that was cut.", "In rev-vdW-DF2 1 of 4 starts of H* didn't stay as they were. The lowest of those moved an atom of the surface by 2.3 Å, 0.01 eV below the given state, which may be short-lived.", "SiH3SiH2*, with the layer, moves an atom of the slab by about 2.09 Å, so it doesn't simply lie on the face as that was cut.", "The top, with the layer, moves an atom of the slab by about 1.96 Å, so it doesn't simply lie on the face as that was cut."]}, "run_times": ["a search for a fragment's layers with the learned potential PET-MAD (96 atoms): 2,036 s on 16 vCPUs (AMD EPYC).", "anneals by molecular dynamics, and relaxations with a learned potential, and not DFT (86 atoms): 77 s on one shared H100.", "relaxations with a learned potential, and not DFT (86 atoms): 2 s on one shared H100.", "rev-vdW-DF2 relaxation of a slab in our DFT code, 5 runs (86 atoms): 74 to 171 s each on 16 vCPUs (AMD EPYC, Intel Xeon).", "rev-vdW-DF2 single point on a slab in our DFT code, with a search for lower electronic states, 4 runs (86 to 94 atoms): 26 to 430 s each on 16 vCPUs (AMD EPYC).", "a search for a fragment's poses with the learned potential PET-MAD (80 atoms): 400 s on 16 vCPUs (AMD EPYC).", "a search for a step's saddles with the learned potential PET-MAD, 2 runs (80 to 94 atoms): 643 to 1,634 s each on 16 vCPUs (AMD EPYC, Intel Xeon).", "a search for a fragment's poses among spectators with the learned potential PET-MAD (94 atoms): 607 s on 16 vCPUs (AMD EPYC).", "rev-vdW-DF2 search for a saddle and its ends in our DFT code, with the learned potential PET-MAD choosing the steps (94 atoms): 1,213 s on 16 vCPUs (Intel Xeon).", "r²SCAN+rVV10 single point on a slab in our DFT code, with a search for lower electronic states, 2 runs (86 to 94 atoms): 192 to 342 s each on 16 vCPUs (AMD EPYC, Intel Xeon).", "optB88-vdW single point on a slab in our DFT code, with a search for lower electronic states, 2 runs (86 to 94 atoms): 71 to 93 s each on 16 vCPUs (AMD EPYC, Intel Xeon).", "RPBE single point on a slab in our DFT code, with a search for lower electronic states, 2 runs (86 to 94 atoms): 42 to 131 s each on 16 vCPUs (AMD EPYC, Intel Xeon).", "rev-vdW-DF2 force constants of an adsorbate by finite differences in our DFT code, 2 runs (94 atoms): 256 to 390 s each on 16 vCPUs (AMD EPYC)."]}